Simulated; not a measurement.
{"series": "interstitial H in a stack of HfO₂ on In-terminated InAs(001), by its depth at interface 1, the upper cation-terminated (001) face of InAs under HfO₂", "what_changes": "its depth, and with it the local bonds and strain, and the potential of any built-in field, which in a glass is an accident of this small cell", "about": "These values are gathered from the members' own records, and the series may have further members that aren't given here. A pair of members is compared in the methods that have both. The methods disagree on it if two put it in opposite orders, each by more than any stated margin, and it's otherwise too close to tell if one is within that margin. Signs are counted likewise. A percentage is null where the mean size is within the margin. Agreement between methods doesn't show that they're right.", "quantities": [{"quantity": "the formation energy of charge 0, in eV, with atoms exchanged with their elements", "methods_and_checks": ["Plane-wave PAW DFT, with waves that fade out about a cutoff of 510 eV and end at 561, the one k-point (¼, ¼, ¼) and 0.01 eV of Gaussian smearing. The meta-GGA r²SCAN and the screened hybrid HSE06 each relaxed all the atoms, at a fixed lattice. Each cell is a periodic stack of 200 to 350 atoms or so, and a charge's images are corrected for in a model of layered dielectrics. Each charge has the lowest form that a search found near that site with the charge kept at the defect. Where a level lies outside the stack's gap, one of its charges is only metastable, and may lie several eV over a form that gives its carrier to the bands. A layer's band edges are calculated apart, in the same functional on a k-mesh, and lined up by the potential at its inner atoms. They are the bulk material's, and lack a thin layer's confinement, though a monolayer's are those of the lone sheet. A crystal's have r²SCAN's shift from spin–orbit coupling, which nothing else has, and a glass's lie in the tails of its bands. Against 10 measured levels of dangling bonds at Si and SiC under SiO₂, HSE06 was 0.58 eV off on average (28% of the gap). That failed our check, as it did no better between like cases than predicting no change. On Si its +1/0 levels were on average 0.31 eV too low (28%), and its 0/−1 levels 0.13 eV too high (12%). On SiC those of a C adatom over a second-layer C, which may not be the measured centre, were 2.01 eV too high (62%). Against 46 measured levels of main-group defects in bulk crystals, placed in the middle of such stacks' channels, HSE06 gave a value for 43, and was 0.13 eV off on average (7% of the gap). That missed our marks, but beat predicting no change between like cases. Against 24 measured levels of transition metals placed likewise, HSE06 was 0.18 eV off on average (13% of the gap). That passed our check. Against 9 measured levels in insulators, which are less surely assigned, HSE06 gave a value for 7, and was 0.54 eV off on average (8% of the insulator's calculated gap), mostly too low. That missed our marks, but beat predicting no change between like cases. Against 36 measured valence offsets at insulators, HSE06 was 0.73 eV off on average (36% of their size), mostly too low. That missed our marks, but beat predicting no change between like cases. HSE06's isotropic hyperfine couplings were a median of 22% from 9 measured ones. That missed our marks, but beat predicting no change between like cases."], "members": [{"member": "7.1 Å into the InAs from interface 2, the lower cation-terminated (001) face of InAs under HfO₂ (started beside As47)", "HSE06": 1.78, "HISS": 1.88, "r²SCAN": 1.71}, {"member": "6.2 Å into the InAs from interface 1, the upper cation-terminated (001) face of InAs under HfO₂ (started beside As59)", "HSE06": 1.64, "HISS": 1.73, "r²SCAN": 1.58}, {"member": "2.1 Å into the InAs from interface 1, the upper cation-terminated (001) face of InAs under HfO₂ (started beside As76)", "HSE06": 1.12, "HISS": 1.12, "r²SCAN": 1.06}, {"member": "1.8 Å into the InAs from interface 1, the upper cation-terminated (001) face of InAs under HfO₂ (started beside O98)", "note": "In charge 0 the atoms ended in different forms in HSE06 and r²SCAN, so part of their difference is one of structure.", "HSE06": 1.45, "HISS": 1.5, "r²SCAN": 1.63}, {"member": "1.3 Å into the InAs from interface 1, the upper cation-terminated (001) face of InAs under HfO₂ (started beside O223)", "note": "In HSE06's charge −1 the H is no atom or hydride, but still a proton on an anion, and each electron beyond charge +1 lies on the stack's own atoms beside it.", "HSE06": 1.27, "HISS": 1.26, "r²SCAN": 1.24}, {"member": "4.7 Å into the amorphous HfO₂ from interface 2, the lower cation-terminated (001) face of InAs under HfO₂ (started beside O180)", "note": "Its own record counts from the other face of InAs, whose edge differs by +0.20 eV in HSE06.", "HSE06": 2.32, "HISS": 2.38, "r²SCAN": 2.19}], "agreement": {"margin": 0.05, "all methods": {"on_each_member's_sign": {"agree": 6, "disagree": 0}, "on_each_pair's_order": {"agree": 14, "disagree": 0, "too_close_to_tell": 1}}, "HISS against HSE06": {"on_each_member's_sign": {"agree": 6, "disagree": 0}, "on_each_pair's_order": {"agree": 15, "disagree": 0}, "mean_difference": 0.0483, "mean_absolute_difference_as_percent_of_the_mean_size": 3.2, "mean_absolute_difference_in_changes_between_members_as_percent_of_their_mean_size": 10.8}, "r²SCAN against HSE06": {"on_each_member's_sign": {"agree": 6, "disagree": 0}, "on_each_pair's_order": {"agree": 14, "disagree": 0, "too_close_to_tell": 1}, "mean_difference": -0.0283, "mean_absolute_difference_as_percent_of_the_mean_size": 5.5, "mean_absolute_difference_in_changes_between_members_as_percent_of_their_mean_size": 21.6}}}, {"quantity": "the level 0/−1, in eV over the valence edge of InAs", "methods_and_checks": ["Plane-wave PAW DFT, with waves that fade out about a cutoff of 510 eV and end at 561, the one k-point (¼, ¼, ¼) and 0.01 eV of Gaussian smearing. The meta-GGA r²SCAN and the screened hybrid HSE06 each relaxed all the atoms, at a fixed lattice. Each cell is a periodic stack of 200 to 350 atoms or so, and a charge's images are corrected for in a model of layered dielectrics. Each charge has the lowest form that a search found near that site with the charge kept at the defect. Where a level lies outside the stack's gap, one of its charges is only metastable, and may lie several eV over a form that gives its carrier to the bands. A layer's band edges are calculated apart, in the same functional on a k-mesh, and lined up by the potential at its inner atoms. They are the bulk material's, and lack a thin layer's confinement, though a monolayer's are those of the lone sheet. A crystal's have r²SCAN's shift from spin–orbit coupling, which nothing else has, and a glass's lie in the tails of its bands. Against 10 measured levels of dangling bonds at Si and SiC under SiO₂, HSE06 was 0.58 eV off on average (28% of the gap). That failed our check, as it did no better between like cases than predicting no change. On Si its +1/0 levels were on average 0.31 eV too low (28%), and its 0/−1 levels 0.13 eV too high (12%). On SiC those of a C adatom over a second-layer C, which may not be the measured centre, were 2.01 eV too high (62%). Against 46 measured levels of main-group defects in bulk crystals, placed in the middle of such stacks' channels, HSE06 gave a value for 43, and was 0.13 eV off on average (7% of the gap). That missed our marks, but beat predicting no change between like cases. Against 24 measured levels of transition metals placed likewise, HSE06 was 0.18 eV off on average (13% of the gap). That passed our check. Against 9 measured levels in insulators, which are less surely assigned, HSE06 gave a value for 7, and was 0.54 eV off on average (8% of the insulator's calculated gap), mostly too low. That missed our marks, but beat predicting no change between like cases. Against 36 measured valence offsets at insulators, HSE06 was 0.73 eV off on average (36% of their size), mostly too low. That missed our marks, but beat predicting no change between like cases. HSE06's isotropic hyperfine couplings were a median of 22% from 9 measured ones. That missed our marks, but beat predicting no change between like cases."], "members": [{"member": "in charge 0, 7.1 Å into the InAs from interface 2, the lower cation-terminated (001) face of InAs under HfO₂; in charge −1, 8.1 Å into the InAs from interface 1, the upper cation-terminated (001) face of InAs under HfO₂ (started beside As47)", "note": "In HSE06 these two charges are never the lowest together.", "HSE06": 0.41, "HISS": 0.55, "TASK": 0.21, "r²SCAN": 0.2}, {"member": "in charge 0, 6.2 Å into the InAs from interface 1, the upper cation-terminated (001) face of InAs under HfO₂; in charge −1, 5.1 Å into the InAs from interface 1, the upper cation-terminated (001) face of InAs under HfO₂ (started beside As59)", "note": "In HSE06 these two charges are never the lowest together.", "HSE06": 0.57, "HISS": 0.71, "TASK": 0.37, "r²SCAN": 0.36}, {"member": "in charge 0, 2.1 Å into the InAs from interface 1, the upper cation-terminated (001) face of InAs under HfO₂; in charge −1, 1.8 Å into the InAs from interface 1, the upper cation-terminated (001) face of InAs under HfO₂ (started beside As76)", "note": "In HSE06 these two charges are never the lowest together.", "HSE06": 0.87, "HISS": 1.07, "TASK": 0.6, "r²SCAN": 0.66}, {"member": "in charge 0, 1.8 Å into the InAs from interface 1, the upper cation-terminated (001) face of InAs under HfO₂; in charge −1, 1.7 Å into the InAs from interface 1, the upper cation-terminated (001) face of InAs under HfO₂ (started beside O98)", "note": "In HSE06 these two charges are never the lowest together. In charge 0 the atoms ended in different forms in HSE06 and r²SCAN, so part of their difference is one of structure.", "HSE06": 0.37, "HISS": 0.43, "TASK": 0.14, "r²SCAN": -0.05}, {"member": "in charge 0, 1.3 Å into the InAs from interface 1, the upper cation-terminated (001) face of InAs under HfO₂; in charge −1, 0.7 Å into the amorphous HfO₂ from interface 1, the upper cation-terminated (001) face of InAs under HfO₂ (started beside O223)", "note": "In HSE06 these two charges are never the lowest together. In HSE06's charge −1 the H is no atom or hydride, but still a proton on an anion, and each electron beyond charge +1 lies on the stack's own atoms beside it.", "HSE06": -0.6, "HISS": -0.34, "TASK": -0.57, "r²SCAN": -0.72}, {"member": "in charge 0, 4.7 Å into the amorphous HfO₂ from interface 2, the lower cation-terminated (001) face of InAs under HfO₂; in charge −1, 4.9 Å into the amorphous HfO₂ from interface 2, the lower cation-terminated (001) face of InAs under HfO₂ (started beside O180)", "note": "In HSE06 these two charges are never the lowest together. Its own record counts from the other face of InAs, whose edge differs by +0.20 eV in HSE06.", "HSE06": -0.27, "HISS": -0.15, "TASK": -0.73, "r²SCAN": -0.48}], "agreement": {"margin": 0.05, "HISS against HSE06": {"on_each_member's_sign": {"agree": 6, "disagree": 0}, "on_each_pair's_order": {"agree": 14, "disagree": 0, "too_close_to_tell": 1}, "mean_difference": 0.153, "mean_absolute_difference_as_percent_of_the_mean_size": 29.8, "mean_absolute_difference_in_changes_between_members_as_percent_of_their_mean_size": 12.5}, "TASK against HSE06": {"on_each_member's_sign": {"agree": 6, "disagree": 0}, "on_each_pair's_order": {"agree": 13, "disagree": 1, "too_close_to_tell": 1}, "mean_difference": -0.222, "mean_absolute_difference_as_percent_of_the_mean_size": 45.0, "mean_absolute_difference_in_changes_between_members_as_percent_of_their_mean_size": 27.1}, "r²SCAN against HSE06": {"on_each_member's_sign": {"agree": 5, "disagree": 0, "too_close_to_tell": 1}, "on_each_pair's_order": {"agree": 14, "disagree": 0, "too_close_to_tell": 1}, "mean_difference": -0.23, "mean_absolute_difference_as_percent_of_the_mean_size": 44.7, "mean_absolute_difference_in_changes_between_members_as_percent_of_their_mean_size": 15.1}}}, {"quantity": "the level +1/0, in eV over the valence edge of InAs", "methods_and_checks": ["Plane-wave PAW DFT, with waves that fade out about a cutoff of 510 eV and end at 561, the one k-point (¼, ¼, ¼) and 0.01 eV of Gaussian smearing. The meta-GGA r²SCAN and the screened hybrid HSE06 each relaxed all the atoms, at a fixed lattice. Each cell is a periodic stack of 200 to 350 atoms or so, and a charge's images are corrected for in a model of layered dielectrics. Each charge has the lowest form that a search found near that site with the charge kept at the defect. Where a level lies outside the stack's gap, one of its charges is only metastable, and may lie several eV over a form that gives its carrier to the bands. A layer's band edges are calculated apart, in the same functional on a k-mesh, and lined up by the potential at its inner atoms. They are the bulk material's, and lack a thin layer's confinement, though a monolayer's are those of the lone sheet. A crystal's have r²SCAN's shift from spin–orbit coupling, which nothing else has, and a glass's lie in the tails of its bands. Against 10 measured levels of dangling bonds at Si and SiC under SiO₂, HSE06 was 0.58 eV off on average (28% of the gap). That failed our check, as it did no better between like cases than predicting no change. On Si its +1/0 levels were on average 0.31 eV too low (28%), and its 0/−1 levels 0.13 eV too high (12%). On SiC those of a C adatom over a second-layer C, which may not be the measured centre, were 2.01 eV too high (62%). Against 46 measured levels of main-group defects in bulk crystals, placed in the middle of such stacks' channels, HSE06 gave a value for 43, and was 0.13 eV off on average (7% of the gap). That missed our marks, but beat predicting no change between like cases. Against 24 measured levels of transition metals placed likewise, HSE06 was 0.18 eV off on average (13% of the gap). That passed our check. Against 9 measured levels in insulators, which are less surely assigned, HSE06 gave a value for 7, and was 0.54 eV off on average (8% of the insulator's calculated gap), mostly too low. That missed our marks, but beat predicting no change between like cases. Against 36 measured valence offsets at insulators, HSE06 was 0.73 eV off on average (36% of their size), mostly too low. That missed our marks, but beat predicting no change between like cases. HSE06's isotropic hyperfine couplings were a median of 22% from 9 measured ones. That missed our marks, but beat predicting no change between like cases."], "members": [{"member": "in charge +1, 7.4 Å into the InAs from interface 1, the upper cation-terminated (001) face of InAs under HfO₂; in charge 0, 7.1 Å into the InAs from interface 2, the lower cation-terminated (001) face of InAs under HfO₂ (started beside As47)", "note": "In HSE06 these two charges are never the lowest together.", "HSE06": 1.36, "HISS": 1.6, "TASK": 1.36, "r²SCAN": 1.09}, {"member": "in charge +1, 5.5 Å into the InAs from interface 1, the upper cation-terminated (001) face of InAs under HfO₂; in charge 0, 6.2 Å into the InAs from interface 1, the upper cation-terminated (001) face of InAs under HfO₂ (started beside As59)", "note": "In HSE06 these two charges are never the lowest together.", "HSE06": 1.18, "HISS": 1.41, "TASK": 1.17, "r²SCAN": 0.93}, {"member": "in charge +1, 3.0 Å into the InAs from interface 1, the upper cation-terminated (001) face of InAs under HfO₂; in charge 0, 2.1 Å into the InAs from interface 1, the upper cation-terminated (001) face of InAs under HfO₂ (started beside As76)", "note": "In HSE06 these two charges are never the lowest together.", "HSE06": 1.19, "HISS": 1.35, "TASK": 1.15, "r²SCAN": 0.87}, {"member": "in charge +1, 0.7 Å into the amorphous HfO₂ from interface 1, the upper cation-terminated (001) face of InAs under HfO₂; in charge 0, 1.8 Å into the InAs from interface 1, the upper cation-terminated (001) face of InAs under HfO₂ (started beside O98)", "note": "In HSE06 these two charges are never the lowest together. In charge 0 the atoms ended in different forms in HSE06 and r²SCAN, so part of their difference is one of structure.", "HSE06": 2.33, "HISS": 2.61, "TASK": 2.24, "r²SCAN": 2.12}, {"member": "in charge +1, 1.1 Å into the amorphous HfO₂ from interface 1, the upper cation-terminated (001) face of InAs under HfO₂; in charge 0, 1.3 Å into the InAs from interface 1, the upper cation-terminated (001) face of InAs under HfO₂ (started beside O223)", "note": "In HSE06 these two charges are never the lowest together. In HSE06's charge −1 the H is no atom or hydride, but still a proton on an anion, and each electron beyond charge +1 lies on the stack's own atoms beside it.", "HSE06": 2.52, "HISS": 2.71, "TASK": 2.48, "r²SCAN": 2.2}, {"member": "in charge +1, 5.2 Å into the amorphous HfO₂ from interface 2, the lower cation-terminated (001) face of InAs under HfO₂; in charge 0, 4.7 Å into the amorphous HfO₂ from interface 2, the lower cation-terminated (001) face of InAs under HfO₂ (started beside O180)", "note": "In HSE06 these two charges are never the lowest together. Its own record counts from the other face of InAs, whose edge differs by +0.20 eV in HSE06.", "HSE06": 3.07, "HISS": 3.3, "TASK": 3.24, "r²SCAN": 2.62}], "agreement": {"margin": 0.05, "HISS against HSE06": {"on_each_member's_sign": {"agree": 6, "disagree": 0}, "on_each_pair's_order": {"agree": 14, "disagree": 0, "too_close_to_tell": 1}, "mean_difference": 0.222, "mean_absolute_difference_as_percent_of_the_mean_size": 11.4, "mean_absolute_difference_in_changes_between_members_as_percent_of_their_mean_size": 5.2}, "TASK against HSE06": {"on_each_member's_sign": {"agree": 6, "disagree": 0}, "on_each_pair's_order": {"agree": 14, "disagree": 0, "too_close_to_tell": 1}, "mean_difference": -0.00167, "mean_absolute_difference_as_percent_of_the_mean_size": 3.0, "mean_absolute_difference_in_changes_between_members_as_percent_of_their_mean_size": 10.1}, "r²SCAN against HSE06": {"on_each_member's_sign": {"agree": 6, "disagree": 0}, "on_each_pair's_order": {"agree": 14, "disagree": 0, "too_close_to_tell": 1}, "mean_difference": -0.303, "mean_absolute_difference_as_percent_of_the_mean_size": 15.6, "mean_absolute_difference_in_changes_between_members_as_percent_of_their_mean_size": 10.1}}}, {"quantity": "the formation energy of charge −1, in eV, with atoms exchanged with their elements and the Fermi level at the valence edge of InAs", "methods_and_checks": ["Plane-wave PAW DFT, with waves that fade out about a cutoff of 510 eV and end at 561, the one k-point (¼, ¼, ¼) and 0.01 eV of Gaussian smearing. The meta-GGA r²SCAN and the screened hybrid HSE06 each relaxed all the atoms, at a fixed lattice. Each cell is a periodic stack of 200 to 350 atoms or so, and a charge's images are corrected for in a model of layered dielectrics. Each charge has the lowest form that a search found near that site with the charge kept at the defect. Where a level lies outside the stack's gap, one of its charges is only metastable, and may lie several eV over a form that gives its carrier to the bands. A layer's band edges are calculated apart, in the same functional on a k-mesh, and lined up by the potential at its inner atoms. They are the bulk material's, and lack a thin layer's confinement, though a monolayer's are those of the lone sheet. A crystal's have r²SCAN's shift from spin–orbit coupling, which nothing else has, and a glass's lie in the tails of its bands. Against 10 measured levels of dangling bonds at Si and SiC under SiO₂, HSE06 was 0.58 eV off on average (28% of the gap). That failed our check, as it did no better between like cases than predicting no change. On Si its +1/0 levels were on average 0.31 eV too low (28%), and its 0/−1 levels 0.13 eV too high (12%). On SiC those of a C adatom over a second-layer C, which may not be the measured centre, were 2.01 eV too high (62%). Against 46 measured levels of main-group defects in bulk crystals, placed in the middle of such stacks' channels, HSE06 gave a value for 43, and was 0.13 eV off on average (7% of the gap). That missed our marks, but beat predicting no change between like cases. Against 24 measured levels of transition metals placed likewise, HSE06 was 0.18 eV off on average (13% of the gap). That passed our check. Against 9 measured levels in insulators, which are less surely assigned, HSE06 gave a value for 7, and was 0.54 eV off on average (8% of the insulator's calculated gap), mostly too low. That missed our marks, but beat predicting no change between like cases. Against 36 measured valence offsets at insulators, HSE06 was 0.73 eV off on average (36% of their size), mostly too low. That missed our marks, but beat predicting no change between like cases. HSE06's isotropic hyperfine couplings were a median of 22% from 9 measured ones. That missed our marks, but beat predicting no change between like cases."], "members": [{"member": "8.1 Å into the InAs from interface 1, the upper cation-terminated (001) face of InAs under HfO₂ (started beside As47)", "HSE06": 2.19, "HISS": 2.42, "r²SCAN": 1.91}, {"member": "5.1 Å into the InAs from interface 1, the upper cation-terminated (001) face of InAs under HfO₂ (started beside As59)", "HSE06": 2.21, "HISS": 2.44, "r²SCAN": 1.94}, {"member": "1.8 Å into the InAs from interface 1, the upper cation-terminated (001) face of InAs under HfO₂ (started beside As76)", "HSE06": 2.0, "HISS": 2.2, "r²SCAN": 1.72}, {"member": "1.7 Å into the InAs from interface 1, the upper cation-terminated (001) face of InAs under HfO₂ (started beside O98)", "note": "In charge 0 the atoms ended in different forms in HSE06 and r²SCAN, so part of their difference is one of structure.", "HSE06": 1.82, "HISS": 1.93, "r²SCAN": 1.57}, {"member": "0.6 Å into the amorphous HfO₂ from interface 1, the upper cation-terminated (001) face of InAs under HfO₂ (started beside O186)", "HSE06": 1.53, "HISS": 1.6, "r²SCAN": 1.29}, {"member": "0.7 Å into the amorphous HfO₂ from interface 1, the upper cation-terminated (001) face of InAs under HfO₂ (started beside O223)", "note": "In HSE06's charge −1 the H is no atom or hydride, but still a proton on an anion, and each electron beyond charge +1 lies on the stack's own atoms beside it.", "HSE06": 0.67, "HISS": 0.92, "r²SCAN": 0.52}, {"member": "4.9 Å into the amorphous HfO₂ from interface 2, the lower cation-terminated (001) face of InAs under HfO₂ (started beside O180)", "note": "Its own record counts from the other face of InAs, whose edge differs by +0.20 eV in HSE06.", "HSE06": 2.05, "HISS": 2.23, "r²SCAN": 1.71}], "agreement": {"margin": 0.05, "all methods": {"on_each_member's_sign": {"agree": 7, "disagree": 0}, "on_each_pair's_order": {"agree": 19, "disagree": 0, "too_close_to_tell": 2}}, "HISS against HSE06": {"on_each_member's_sign": {"agree": 7, "disagree": 0}, "on_each_pair's_order": {"agree": 19, "disagree": 0, "too_close_to_tell": 2}, "mean_difference": 0.181, "mean_absolute_difference_as_percent_of_the_mean_size": 10.2, "mean_absolute_difference_in_changes_between_members_as_percent_of_their_mean_size": 13.5}, "r²SCAN against HSE06": {"on_each_member's_sign": {"agree": 7, "disagree": 0}, "on_each_pair's_order": {"agree": 19, "disagree": 0, "too_close_to_tell": 2}, "mean_difference": -0.259, "mean_absolute_difference_as_percent_of_the_mean_size": 14.5, "mean_absolute_difference_in_changes_between_members_as_percent_of_their_mean_size": 11.0}}}, {"quantity": "the level +1/−1, in eV over the valence edge of InAs", "methods_and_checks": ["Plane-wave PAW DFT, with waves that fade out about a cutoff of 510 eV and end at 561, the one k-point (¼, ¼, ¼) and 0.01 eV of Gaussian smearing. The meta-GGA r²SCAN and the screened hybrid HSE06 each relaxed all the atoms, at a fixed lattice. Each cell is a periodic stack of 200 to 350 atoms or so, and a charge's images are corrected for in a model of layered dielectrics. Each charge has the lowest form that a search found near that site with the charge kept at the defect. Where a level lies outside the stack's gap, one of its charges is only metastable, and may lie several eV over a form that gives its carrier to the bands. A layer's band edges are calculated apart, in the same functional on a k-mesh, and lined up by the potential at its inner atoms. They are the bulk material's, and lack a thin layer's confinement, though a monolayer's are those of the lone sheet. A crystal's have r²SCAN's shift from spin–orbit coupling, which nothing else has, and a glass's lie in the tails of its bands. Against 10 measured levels of dangling bonds at Si and SiC under SiO₂, HSE06 was 0.58 eV off on average (28% of the gap). That failed our check, as it did no better between like cases than predicting no change. On Si its +1/0 levels were on average 0.31 eV too low (28%), and its 0/−1 levels 0.13 eV too high (12%). On SiC those of a C adatom over a second-layer C, which may not be the measured centre, were 2.01 eV too high (62%). Against 46 measured levels of main-group defects in bulk crystals, placed in the middle of such stacks' channels, HSE06 gave a value for 43, and was 0.13 eV off on average (7% of the gap). That missed our marks, but beat predicting no change between like cases. Against 24 measured levels of transition metals placed likewise, HSE06 was 0.18 eV off on average (13% of the gap). That passed our check. Against 9 measured levels in insulators, which are less surely assigned, HSE06 gave a value for 7, and was 0.54 eV off on average (8% of the insulator's calculated gap), mostly too low. That missed our marks, but beat predicting no change between like cases. Against 36 measured valence offsets at insulators, HSE06 was 0.73 eV off on average (36% of their size), mostly too low. That missed our marks, but beat predicting no change between like cases. HSE06's isotropic hyperfine couplings were a median of 22% from 9 measured ones. That missed our marks, but beat predicting no change between like cases."], "members": [{"member": "in charge +1, 7.4 Å into the InAs from interface 1, the upper cation-terminated (001) face of InAs under HfO₂; in charge −1, 8.1 Å into the InAs from interface 1, the upper cation-terminated (001) face of InAs under HfO₂ (started beside As47)", "HSE06": 0.88, "HISS": 1.07, "TASK": 0.79, "r²SCAN": 0.65}, {"member": "in charge +1, 5.5 Å into the InAs from interface 1, the upper cation-terminated (001) face of InAs under HfO₂; in charge −1, 5.1 Å into the InAs from interface 1, the upper cation-terminated (001) face of InAs under HfO₂ (started beside As59)", "HSE06": 0.87, "HISS": 1.06, "TASK": 0.77, "r²SCAN": 0.64}, {"member": "in charge +1, 3.0 Å into the InAs from interface 1, the upper cation-terminated (001) face of InAs under HfO₂; in charge −1, 1.8 Å into the InAs from interface 1, the upper cation-terminated (001) face of InAs under HfO₂ (started beside As76)", "HSE06": 1.03, "HISS": 1.21, "TASK": 0.88, "r²SCAN": 0.77}, {"member": "in charge +1, 0.7 Å into the amorphous HfO₂ from interface 1, the upper cation-terminated (001) face of InAs under HfO₂; in charge −1, 1.7 Å into the InAs from interface 1, the upper cation-terminated (001) face of InAs under HfO₂ (started beside O98)", "note": "In charge 0 the atoms ended in different forms in HSE06 and r²SCAN, so part of their difference is one of structure.", "HSE06": 1.35, "HISS": 1.52, "TASK": 1.19, "r²SCAN": 1.04}, {"member": "in charge +1, 0.8 Å into the amorphous HfO₂ from interface 1, the upper cation-terminated (001) face of InAs under HfO₂; in charge −1, 0.6 Å into the amorphous HfO₂ from interface 1, the upper cation-terminated (001) face of InAs under HfO₂ (started beside O186)", "HSE06": 1.32, "HISS": 1.46, "TASK": 1.28, "r²SCAN": 1.04}, {"member": "in charge +1, 1.1 Å into the amorphous HfO₂ from interface 1, the upper cation-terminated (001) face of InAs under HfO₂; in charge −1, 0.7 Å into the amorphous HfO₂ from interface 1, the upper cation-terminated (001) face of InAs under HfO₂ (started beside O223)", "note": "In HSE06's charge −1 the H is no atom or hydride, but still a proton on an anion, and each electron beyond charge +1 lies on the stack's own atoms beside it.", "HSE06": 0.96, "HISS": 1.18, "TASK": 0.96, "r²SCAN": 0.74}, {"member": "in charge +1, 5.2 Å into the amorphous HfO₂ from interface 2, the lower cation-terminated (001) face of InAs under HfO₂; in charge −1, 4.9 Å into the amorphous HfO₂ from interface 2, the lower cation-terminated (001) face of InAs under HfO₂ (started beside O180)", "note": "Its own record counts from the other face of InAs, whose edge differs by +0.20 eV in HSE06.", "HSE06": 1.4, "HISS": 1.58, "TASK": 1.26, "r²SCAN": 1.07}], "agreement": {"margin": 0.05, "HISS against HSE06": {"on_each_member's_sign": {"agree": 7, "disagree": 0}, "on_each_pair's_order": {"agree": 17, "disagree": 0, "too_close_to_tell": 4}, "mean_difference": 0.181, "mean_absolute_difference_as_percent_of_the_mean_size": 16.3, "mean_absolute_difference_in_changes_between_members_as_percent_of_their_mean_size": 10.0}, "TASK against HSE06": {"on_each_member's_sign": {"agree": 7, "disagree": 0}, "on_each_pair's_order": {"agree": 16, "disagree": 1, "too_close_to_tell": 4}, "mean_difference": -0.0971, "mean_absolute_difference_as_percent_of_the_mean_size": 8.7, "mean_absolute_difference_in_changes_between_members_as_percent_of_their_mean_size": 26.0}, "r²SCAN against HSE06": {"on_each_member's_sign": {"agree": 7, "disagree": 0}, "on_each_pair's_order": {"agree": 16, "disagree": 0, "too_close_to_tell": 5}, "mean_difference": -0.266, "mean_absolute_difference_as_percent_of_the_mean_size": 23.8, "mean_absolute_difference_in_changes_between_members_as_percent_of_their_mean_size": 18.7}}}, {"quantity": "the formation energy of charge +1, in eV, with atoms exchanged with their elements and the Fermi level at the valence edge of InAs", "methods_and_checks": ["Plane-wave PAW DFT, with waves that fade out about a cutoff of 510 eV and end at 561, the one k-point (¼, ¼, ¼) and 0.01 eV of Gaussian smearing. The meta-GGA r²SCAN and the screened hybrid HSE06 each relaxed all the atoms, at a fixed lattice. Each cell is a periodic stack of 200 to 350 atoms or so, and a charge's images are corrected for in a model of layered dielectrics. Each charge has the lowest form that a search found near that site with the charge kept at the defect. Where a level lies outside the stack's gap, one of its charges is only metastable, and may lie several eV over a form that gives its carrier to the bands. A layer's band edges are calculated apart, in the same functional on a k-mesh, and lined up by the potential at its inner atoms. They are the bulk material's, and lack a thin layer's confinement, though a monolayer's are those of the lone sheet. A crystal's have r²SCAN's shift from spin–orbit coupling, which nothing else has, and a glass's lie in the tails of its bands. Against 10 measured levels of dangling bonds at Si and SiC under SiO₂, HSE06 was 0.58 eV off on average (28% of the gap). That failed our check, as it did no better between like cases than predicting no change. On Si its +1/0 levels were on average 0.31 eV too low (28%), and its 0/−1 levels 0.13 eV too high (12%). On SiC those of a C adatom over a second-layer C, which may not be the measured centre, were 2.01 eV too high (62%). Against 46 measured levels of main-group defects in bulk crystals, placed in the middle of such stacks' channels, HSE06 gave a value for 43, and was 0.13 eV off on average (7% of the gap). That missed our marks, but beat predicting no change between like cases. Against 24 measured levels of transition metals placed likewise, HSE06 was 0.18 eV off on average (13% of the gap). That passed our check. Against 9 measured levels in insulators, which are less surely assigned, HSE06 gave a value for 7, and was 0.54 eV off on average (8% of the insulator's calculated gap), mostly too low. That missed our marks, but beat predicting no change between like cases. Against 36 measured valence offsets at insulators, HSE06 was 0.73 eV off on average (36% of their size), mostly too low. That missed our marks, but beat predicting no change between like cases. HSE06's isotropic hyperfine couplings were a median of 22% from 9 measured ones. That missed our marks, but beat predicting no change between like cases."], "members": [{"member": "7.4 Å into the InAs from interface 1, the upper cation-terminated (001) face of InAs under HfO₂ (started beside As47)", "HSE06": 0.42, "HISS": 0.28, "r²SCAN": 0.62}, {"member": "5.5 Å into the InAs from interface 1, the upper cation-terminated (001) face of InAs under HfO₂ (started beside As59)", "HSE06": 0.46, "HISS": 0.32, "r²SCAN": 0.65}, {"member": "3.0 Å into the InAs from interface 1, the upper cation-terminated (001) face of InAs under HfO₂ (started beside As76)", "HSE06": -0.06, "HISS": -0.22, "r²SCAN": 0.19}, {"member": "0.7 Å into the amorphous HfO₂ from interface 1, the upper cation-terminated (001) face of InAs under HfO₂ (started beside O98)", "note": "In charge 0 the atoms ended in different forms in HSE06 and r²SCAN, so part of their difference is one of structure.", "HSE06": -0.88, "HISS": -1.11, "r²SCAN": -0.5}, {"member": "0.8 Å into the amorphous HfO₂ from interface 1, the upper cation-terminated (001) face of InAs under HfO₂ (started beside O186)", "HSE06": -1.12, "HISS": -1.31, "r²SCAN": -0.78}, {"member": "1.1 Å into the amorphous HfO₂ from interface 1, the upper cation-terminated (001) face of InAs under HfO₂ (started beside O223)", "note": "In HSE06's charge −1 the H is no atom or hydride, but still a proton on an anion, and each electron beyond charge +1 lies on the stack's own atoms beside it.", "HSE06": -1.25, "HISS": -1.45, "r²SCAN": -0.95}, {"member": "5.2 Å into the amorphous HfO₂ from interface 2, the lower cation-terminated (001) face of InAs under HfO₂ (started beside O180)", "note": "Its own record counts from the other face of InAs, whose edge differs by +0.20 eV in HSE06.", "HSE06": -0.75, "HISS": -0.92, "r²SCAN": -0.43}], "agreement": {"margin": 0.05, "all methods": {"on_each_member's_sign": {"agree": 6, "disagree": 1}, "on_each_pair's_order": {"agree": 20, "disagree": 0, "too_close_to_tell": 1}}, "HISS against HSE06": {"on_each_member's_sign": {"agree": 7, "disagree": 0}, "on_each_pair's_order": {"agree": 20, "disagree": 0, "too_close_to_tell": 1}, "mean_difference": -0.176, "mean_absolute_difference_as_percent_of_the_mean_size": 24.9, "mean_absolute_difference_in_changes_between_members_as_percent_of_their_mean_size": 4.7}, "r²SCAN against HSE06": {"on_each_member's_sign": {"agree": 6, "disagree": 1}, "on_each_pair's_order": {"agree": 20, "disagree": 0, "too_close_to_tell": 1}, "mean_difference": 0.283, "mean_absolute_difference_as_percent_of_the_mean_size": 40.1, "mean_absolute_difference_in_changes_between_members_as_percent_of_their_mean_size": 10.2}}}]}